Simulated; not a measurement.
{"formula": "ZrGeTe4", "space_group": "Cmc2_1", "property": "Seebeck coefficient against doping and temperature", "of": {"carriers": "electrons"}, "method": {"name": "Boltzmann equation at a constant relaxation time, on HSE06's bands with spin–orbit coupling, as our own script fitted them to its levels and r²SCAN's", "program": "The DFT code and BoltzTraP2 26.3.1", "known_error": "In our tests on 16 doped crystals with gaps under 1 eV in r²SCAN, it missed 66 measured coefficients by 20 μV/K in the median, and nine in ten by under 70. Our checks add no k-points between the lines that a note describes, so a value can occasionally be off by several times what they show, above all where many bands cross near an edge, as in a supercell."}, "notes": ["Each mass is that of one parabolic band with as many electrons and the same conductivity or Seebeck coefficient. Those are of the electrons alone, and count the undoped crystal's own among them.", "The values without an axis are for grains of all orientations side by side.", "While one sign of carrier conducts, the coefficient depends on how the relaxation time changes with energy, and not on its length. The second set of values has scattering in proportion to the density of states, which in doped crystals missed measurements by more, nearly always falling short, and sometimes had the wrong sign.", "Doping only moves the Fermi level in the static crystal's bands, which is crude at 10²¹ per cm³. Phonon drag and polarons are left out, and whether the crystal can be so doped or so heated isn't calculated."], "caution": "The crystal's structure or ground state is in some doubt; see the notes after the results.", "values": {"net_doping_per_cm3": [1e+18, 1e+19, 1e+20, 1e+21], "seebeck_coefficient_microvolt_per_K": {"300 K": [-445, -254, -111, -27], "600 K": [-554, -369, -191, -59], "900 K": [-182, -408, -244, -89]}, "seebeck_coefficient_with_scattering_by_density_of_states_microvolt_per_K": {"300 K": [-378, -186, -34, -3], "600 K": [-455, -280, -105, -10], "900 K": [18, -301, -159, -23]}, "seebeck_coefficient_by_axis_microvolt_per_K": {"a": {"300 K": [-453, -263, -125, -33], "600 K": [-574, -387, -208, -68], "900 K": [-239, -429, -260, -96]}, "b": {"300 K": [-440, -248, -99, -15], "600 K": [-537, -350, -169, -35], "900 K": [-198, -386, -218, -61]}, "c": {"300 K": [-439, -247, -99, -21], "600 K": [-533, -354, -176, -52], "900 K": [-80, -384, -232, -90]}}, "conductivity_over_relaxation_time_1e18_per_ohm_m_s": {"300 K": [0.067, 0.66, 5.6, 32], "600 K": [0.054, 0.52, 4.7, 30], "900 K": [0.13, 0.43, 3.9, 26]}, "conductivity_over_relaxation_time_by_axis_1e18_per_ohm_m_s": {"a": {"300 K": [0.088, 0.87, 7.9, 58], "600 K": [0.077, 0.76, 7.2, 55], "900 K": [0.19, 0.68, 6.3, 48]}, "b": {"300 K": [0.053, 0.51, 4.1, 16], "600 K": [0.038, 0.37, 3.2, 14], "900 K": [0.082, 0.28, 2.4, 12]}, "c": {"300 K": [0.062, 0.61, 4.7, 22], "600 K": [0.045, 0.44, 3.8, 20], "900 K": [0.12, 0.34, 3.0, 18]}}, "undoped_seebeck_coefficient_microvolt_per_K": {"300 K": -33, "600 K": -45, "900 K": -32}, "undoped_seebeck_coefficient_with_scattering_by_density_of_states_microvolt_per_K": {"300 K": 398, "600 K": 209, "900 K": 134}, "undoped_seebeck_coefficient_by_axis_microvolt_per_K": {"a": {"300 K": -245, "600 K": -168, "900 K": -89}, "b": {"300 K": -237, "600 K": -102, "900 K": -59}, "c": {"300 K": 272, "600 K": 126, "900 K": 66}}, "undoped_conductivity_over_relaxation_time_1e18_per_ohm_m_s": {"300 K": 7.5e-06, "600 K": 0.0089, "900 K": 0.13}, "undoped_conductivity_over_relaxation_time_by_axis_1e18_per_ohm_m_s": {"a": {"300 K": 8.4e-06, "600 K": 0.011, "900 K": 0.18}, "b": {"300 K": 5e-06, "600 K": 0.0058, "900 K": 0.076}, "c": {"300 K": 9.2e-06, "600 K": 0.0098, "900 K": 0.12}}, "undoped_carriers_of_each_sign_per_cm3": {"300 K": 55000000000000.0, "600 K": 8.5e+16, "900 K": 1.5e+18}, "fermi_level_above_the_conduction_band_bottom_eV": {"300 K": [-0.07, 0.0, 0.09, 0.3], "600 K": [-0.2, -0.08, 0.05, 0.29], "900 K": [-0.32, -0.19, 0.0, 0.26]}, "conductivity_mass_in_electron_masses": {"300 K": [0.42, 0.43, 0.51, 0.88], "600 K": [0.53, 0.54, 0.6, 0.95], "900 K": [0.67, 0.68, 0.72, 1.1]}, "seebeck_mass_in_electron_masses": {"300 K": [0.69, 0.7, 0.88, 0.91], "600 K": [0.87, 0.88, 0.96, 1.0], "900 K": [0.97, 0.98, 1.0, 1.0]}, "highest_power_factor_over_relaxation_time_1e10_W_per_m_K2_s": {"300 K": 7.0, "600 K": 19, "900 K": 28}, "doping_at_that_power_factor_per_cm3": {"300 K": 1e+20, "600 K": 2e+20, "900 K": 3e+20}, "seebeck_coefficient_at_that_power_factor_microvolt_per_K": {"300 K": -96, "600 K": -144, "900 K": -163}, "with_a_coefficient_of_at_least_100_microvolt_per_K": {"highest_power_factor_over_relaxation_time_1e10_W_per_m_K2_s": {"300 K": 7.0}, "doping_at_that_power_factor_per_cm3": {"300 K": 1e+20}, "seebeck_coefficient_at_that_power_factor_microvolt_per_K": {"300 K": -100}}, "gap_of_these_bands_eV": 0.62}, "structure": {"cell": {"a": 4.007, "b": 16.194, "c": 11.078}, "sites": [["Zr", "4a", 0, 0.1529, 0], ["Ge", "4a", 0, 0.2716, 0.1911], ["Te", "4a", 0, 0.1208, 0.7264], ["Te", "4a", 0, 0.2217, 0.4233], ["Te", "4a", 0, 0.3994, 0.6859], ["Te", "4a", 0, 0.4815, 0.4698]], "relaxed_in": "r²SCAN+rVV10", "starting_structure": "a measured one from the Crystallography Open Database"}, "ground_state": {"method": "r²SCAN+rVV10", "program": "dft", "energy_above_hull_meV_per_atom": 0, "magnetic_order": "none"}, "notes_on_the_results": {"notes": ["The bands are r²SCAN's, corrected by a fit to HSE06's own levels at 36 k-points. Near the edges the fit misses a point that is left out of it by about 3 meV, on average.", "The bands have a gap of 0.62 eV, against a gap of 0.38 eV in r²SCAN with spin–orbit coupling. HSE06 was made self-consistent on a thin k-mesh, which can widen a narrow gap by about 0.05 eV.", "Within 0.3 eV of their bottom, the conduction bands have minima at the zone-boundary point k = (0, 0, 0.5) (one valley, shared by 2 bands), at the zone-boundary point k = (0, 1, 0) (one valley, 0.10 eV higher) and at the zone-boundary point k = (0, 1, 0) (one valley, 0.19 eV higher). Here k is in the reciprocal axes of the conventional cell. Valleys with a barrier of under 15 meV between them count as one. Where two bands cross, the interpolation can make the crossing look like a valley.", "The sums count the calculated bands' states within 1.2 eV of the band edges, with BoltzTraP2's limit on the Fermi function's argument (fd._FD_XMAX) set to 60. For the second set, our script finds the mean squared velocity at each energy in bins of 0.005 meV, on up to eight randomly shifted k-meshes.", "BoltzTraP2 interpolated the bands from 361 k-points that symmetry leaves distinct, and misses further points near the edges by about 1 meV. The crystal's lattice planes lie up to 11.1 Å apart, so each k-point near a band edge was put on a line of 12 across the zone, at right angles to those planes. As a check, the sums were repeated with lines of half as many, and with a Fourier series that is smoother from one line to the next, each time with other random shifts. That changes the given tables of Seebeck coefficients and conductivities by 3% or less, with a coefficient's size taken as at least 86 μV/K and at most 500.", "The undoped crystal's own electrons and holes change the coefficient by 10 μV/K or more up to 10¹⁸ per cm³ at 600 K and up to 10¹⁹ at 900 K, and the second set's often at heavier doping and lower temperature too. Those values hang on the gap, and on giving electrons and holes the same relaxation time.", "The undoped values hang on the gap, and the coefficient above all on the assumption that electrons and holes have the same relaxation time. At 300, 600 and 900 K the two sets disagree even in its sign, so the bands alone don't settle it. At 300 and 600 K they hold only for a perfect crystal, since a real one's defects can outnumber so few carriers.", "The highest power factor is sought among the dopings of 10¹⁷ to 10²¹ per cm³ that give the coefficient the carriers' own sign, and leave the Fermi level within 0.5 eV of the gap. At 300 K its coefficient is under 100 μV/K in size, so the carriers' own conduction of heat would leave a poor thermoelectric.", "The remaining notes are on the crystal's structure and ground state.", "In r²SCAN+rVV10, a gap as narrow as this crystal's is often half the real one, or less."]}, "run_times": {"this_property": ["r²SCAN single point, 2 runs (12 atoms): 9 s (24 k-points) and 18 s (120 k-points) on 4 vCPUs (AMD EPYC).", "r²SCAN single point with band energies (12 atoms, 81 k-points, bands at 100 k-points): 24 s on 16 vCPUs (AMD EPYC).", "r²SCAN single point with band energies (12 atoms, 81 k-points, bands at 18 k-points): 30 s on 4 vCPUs (AMD EPYC).", "r²SCAN+SOC single point with band energies, 5 runs (12 atoms, 81 k-points): from 26 s (bands at 7 k-points) to 79 s (bands at 68 k-points) on 16 vCPUs (AMD EPYC), summing to 4.0 min.", "Gaussian-process model of a hybrid's correction to the bands, 3 runs: 2 s each on 4 vCPUs (Intel Xeon), summing to 6 s.", "HSE06+SOC single point with band energies, 3 runs (12 atoms, 10 k-points, light settings): from 2.0 min (bands at 9 k-points) to 2.9 min (bands at 12 k-points) on 32 vCPUs (AMD EPYC), summing to 6.9 min.", "r²SCAN+SOC single point with band energies, 3 runs (12 atoms, 81 k-points): from 2.7 min (bands at 77 k-points) to 3.0 min (bands at 78 k-points) on 16 vCPUs (Intel Xeon), summing to 8.6 min.", "BoltzTraP2, band interpolation and Boltzmann transport, 3 runs (12 atoms, 22 bands): from 21 s to 29 s (both of those: 361 irreducible k-points) on 4 vCPUs (AMD EPYC), summing to 78 s.", "BoltzTraP2, band interpolation and search for valleys (12 atoms, 22 bands, 135 irreducible k-points): 7 s on 4 vCPUs (AMD EPYC).", "Together these used 7.3 vCPU-hours."]}}